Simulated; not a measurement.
{"formula": "KAgVBr6", "space_group": "C2", "property": "band gap", "method": {"name": "HSE06, without phonons or spin–orbit coupling", "program": "dft", "known_error": "In our tests on 44 magnetic insulators of 3d metals, HSE06 missed the measured gap, mostly an edge of absorption, by 0.7 eV on average, and was usually too wide."}, "notes": ["Whether the gap is direct is judged in the zone of the magnetic cell, which is twice as large as the crystal's primitive cell and folds its bands.", "HSE06 can hold up moments and open a false gap in a compound that is really a metal, as many with one d electron or a mixed valence are.", "The remaining notes are on the crystal's structure and ground state.", "r²SCAN+U+rVV10 can choose the wrong magnetic order, or give one to a crystal that really has none.", "With a U, an order of the d orbitals can distort a crystal far more than it really does."], "caution": "The crystal's structure or ground state is in some doubt; see the notes after the results.", "values": {"band_gap_eV": 1.08, "gap_type": "indirect", "least_direct_gap_eV": 1.25, "sizes_of_the_largest_moments_within_atomic_spheres_μB": {"V": 1.82, "Ag": 0.32, "Br": 0.15}}, "structure": {"cell": {"a": 7.211, "b": 11.444, "c": 6.83, "beta": 94.4}, "sites": [["K", "2a", 0, 0, 0], ["Ag", "2b", 0, 0.6862, 0.5], ["V", "2b", 0, 0.3401, 0.5], ["Br", "4c", 0.1214, 0.5128, 0.7244], ["Br", "4c", 0.16, 0.2073, 0.7389], ["Br", "4c", 0.2057, 0.8415, 0.6955]], "relaxed_in": "r²SCAN+U+rVV10 (U = 1 eV on V)", "starting_structure": "a calculated one from the Alexandria database"}, "ground_state": {"method": "r²SCAN+U+rVV10", "program": "dft", "energy_above_hull_meV_per_atom": 56, "band_gap_eV": 0.39, "magnetic_order": "antiferromagnetic"}, "notes_on_the_results": {"notes": ["The remaining notes are on the crystal's structure and ground state.", "The crystal's relaxation began in space group P312 with 9 atoms in the primitive cell, and didn't keep that symmetry."]}, "run_times": {"this_property": ["HSE06 single point with band energies (18 atoms, 18 k-points, bands at 6 k-points, spin-polarised): 75 s on 32 vCPUs (Intel Xeon)."]}}